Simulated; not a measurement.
{"formula": "K7US6", "space_group": "R3", "property": "a calculation that gave no result", "of": {"calculation": "an absorption spectrum", "settings": {"gap": "HSE06", "wavelength": 589, "thickness": 500}}, "method": {"name": "an absorption spectrum, for the crystal as relaxed in r²SCAN+rVV10", "program": "dft"}, "notes": ["The remaining notes are on the crystal's structure and ground state.", "A partly filled 5f shell has several states in r²SCAN, and a calculation can end in one that is up to 0.1 eV per atom above the lowest, with another gap and another ranking of the magnetic orders.", "The ground state's moments on uranium are the spins alone, without the orbital moments that spin–orbit coupling brings. The real moments on uranium, and their order, may be quite different, or they may vanish.", "With moments on an open 5f shell, the gap in r²SCAN+rVV10 was typically one to two thirds of HSE06's in our tests, both without spin–orbit coupling, which may narrow them.", "With spin–orbit coupling a gap in r²SCAN+rVV10 is usually too narrow, so it needn't be nearer the real one than the gap without.", "r²SCAN+rVV10 can choose the wrong magnetic order, or give one to a crystal that really has none."], "caution": "The crystal's structure or ground state is in some doubt; see the notes after the results.", "structure": {"cell": {"a": 8.683, "c": 19.547}, "sites": [["K", "3a", 0, 0, 0], ["K", "9b", 0.0043, 0.3956, 0.4452], ["K", "9b", 0.0218, 0.7539, 0.5791], ["U", "3a", 0, 0, 0.3432], ["S", "9b", 0.0025, 0.7429, 0.4162], ["S", "9b", 0.089, 0.3826, 0.9378]], "relaxed_in": "r²SCAN+rVV10", "starting_structure": "a calculated one from the Alexandria database"}, "ground_state": {"method": "r²SCAN+rVV10", "program": "dft", "energy_above_hull_meV_per_atom": 53, "magnetic_order": "antiferromagnetic", "kind_of_order_is_decided_in_this_method": false}, "notes_on_the_results": {"notes": ["It was stopped before it finished.", "The remaining notes are on the crystal's structure and ground state.", "The magnetic order is undecided, since the lowest states are too close to rank with confidence. The spins lie 8.2 Å or more apart and hardly couple, so they would be paramagnetic at all but the lowest temperatures."]}, "run_times": {"this_calculation": ["r²SCAN+rVV10 single point with independent-particle optics, unfinished (28 atoms, 64 k-points, 172 empty bands, spin-polarised): 5.0 h on 16 vCPUs (Intel Xeon)."]}}